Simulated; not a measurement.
{"formula": "NiTe2", "space_group": "P-3m1", "property": "relaxed structure and ground state", "method": {"name": "B3LYP", "program": "dft", "in_general": "The crystal is relaxed with density functional theory in a plane-wave PAW code, using B3LYP, a hybrid functional that was fitted to molecules, with a fifth of exact exchange, with spin. DFT starts from a learned potential's guess (PET-MAD or PET-OMat) where that lies near the starting structure, and from the starting structure too where the guess goes far. A few collinear magnetic orders are tried wherever a moment survives, and the relaxation keeps the starting symmetry unless such an order lowers it. All this is at 0 K, for perfectly ordered crystals, without zero-point energy, spin–orbit coupling, a Hubbard U or long-range dispersion forces. Here r²SCAN relaxes each crystal first and searches its magnetic orders. B3LYP then relaxes it again on a coarser k-mesh, and its energy is corrected to the usual mesh by the change that r²SCAN shows between the two. In HSE06, where we tested it, that leaves an error of about 2 meV per atom in an insulator, and up to 20 in a metal. Where both functionals give a crystal no moments and a gap of over 0.15 eV, and r²SCAN shows that the coarser mesh displaces its structure, that is corrected in the same way.", "caveats": ["Elemental Ni's magnetic order and energy are in doubt, since its d orbitals have several states. In our tests in HSE06, a ferromagnet of lower symmetry lay 0.05 eV per atom below the cubic one that was compared."]}, "notes": ["B3LYP began from r²SCAN's result, and ran on a coarser k-mesh. Its energy is corrected to the usual mesh by the change that r²SCAN shows between the two, which in a metal leaves it uncertain by 5 to 20 meV per atom.", "Elemental Ni's magnetic order and energy are in doubt, since its d orbitals have several states. In our tests in HSE06, a ferromagnet of lower symmetry lay 0.05 eV per atom below the cubic one that was compared."], "caution": "Some of these results are doubtful; see the notes after them.", "structure": {"cell": {"a": 3.908, "c": 5.932}, "sites": [["Ni", "1a", 0, 0, 0], ["Te", "2d", "1/3", "2/3", 0.2241]], "relaxed_in": "B3LYP", "starting_structure": "a measured one from the Crystallography Open Database", "before_relaxation": {"space_group": "P-3m1", "cell": {"a": 3.869, "c": 5.308}, "sites": [["Ni", "1a", 0, 0, 0], ["Te", "2d", "1/3", "2/3", 0.25]]}}, "values": {"volume_Å3_per_atom": 26.15, "density_g_per_cm3": 6.64, "formation_energy_eV_per_atom": -0.174, "band_gap_eV": 0.0, "magnetic_order": "ferromagnetic", "net_spin_moment_μB_per_formula_unit": 0.23, "largest_atomic_spin_moment_μB": 0.51}, "measured": ["Measured at an unlisted temperature: a = 3.869 Å and c = 5.308 Å (Tengner, Zeitschrift für anorganische und allgemeine Chemie 239, 126, 1938; COD 1539163). Cells that old were often given in kX units, and so may be 0.2% too short. The relaxed volume is 14.0% larger. In the measured cell, the relaxed fractional coordinates put every atom within 0.14 Å of its measured place."], "notes_on_the_results": {"notes": ["Relaxed NiTe₂: space group P-3m1, 3 atoms in the primitive cell, 26.15 Å³ per atom, 6.64 g/cm³", "Neighbours: Ni has 6 Te at 2.62 Å [NiTe₆ octahedron, angles 83 to 97°]. Te has 3 Ni at 2.62 Å. The shortest Ni–Ni distance is 3.91 Å.", "The strongest bonds, judged by their lengths, form layers, and the shortest contact between those is Te–Te at 3.98 Å.", "Formation energy: −0.174 eV per atom, from ferromagnetic fcc Ni (space group Fm-3m) and trigonal Te (space group P3_121).", "Magnetism: ferromagnetic, with a net moment of 0.23 μB per formula unit (μ₀M = 0.035 T). The moments within atomic spheres, whose radii are about 0.4 of each atom's shortest bond and so grow with it, are Ni 0.51, Te −0.08 μB. r²SCAN gives smaller moments or none. These came from a start with parallel high spins in B3LYP, which ended 15 meV per atom below its run from r²SCAN's state, before any atom moved. Opposed spins of that size weren't tried, so they may lie lower.", "r²SCAN had relaxed the crystal to 23.39 Å³ per atom.", "Band gap (B3LYP): none, so it is a metal. The run keeps the crystal's symmetry, so it would miss a gap that needs orbitals or charges to order."]}, "run_times": {"this_calculation": ["r²SCAN single point, 15 runs: from 4 s (3 atoms, 576 k-points, light settings) to 24 s (3 atoms, 3,179 k-points, spin-polarised) on 4 vCPUs, summing to 2.4 min.", "r²SCAN relaxation (3 atoms, 700 k-points, 7 steps): 10 s on 4 vCPUs (AMD EPYC).", "r²SCAN relaxation, 3 runs (3 atoms, 3,468 k-points, 6 steps): from 10 s to 42 s (spin-polarised) on 16 vCPUs, summing to 83 s.", "r²SCAN+U single point, 18 runs: from 4 s (3 atoms, 100 k-points, spin-polarised, light settings) to 24 s (3 atoms, 3,468 k-points, spin-polarised) on 4 vCPUs (AMD EPYC), summing to 3.0 min.", "r²SCAN+U single point, 4 runs (spin-polarised): from 9 s (12 atoms, 144 k-points, light settings) to 19 s (6 atoms, 1,800 k-points) on 16 vCPUs (AMD EPYC), summing to 46 s.", "r²SCAN+U search for the lowest filling of the orbitals (3 atoms, 36 k-points, spin-polarised, light settings): 11 s on 4 vCPUs (AMD EPYC).", "B3LYP single point, 4 runs (3 atoms, 384 k-points): from 30 s to 2.8 min (spin-polarised) on 16 vCPUs (AMD EPYC), summing to 5.2 min.", "PBEsol+U single point (3 atoms, 36 k-points, spin-polarised): 4 s on 4 vCPUs (AMD EPYC).", "B3LYP relaxation, 4 runs (3 atoms): from 1.8 min (320 k-points, 6 steps) to 8.1 min (384 k-points, spin-polarised, 5 steps) on 16 vCPUs (AMD EPYC), summing to 22 min.", "Together these used 8.1 vCPU-hours."]}}